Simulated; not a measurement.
{"formula": "CaZrO3", "space_group": "Pnma", "property": "the elastic constants, and the bulk, shear and Young's moduli", "method": {"name": "small strains, starting from the crystal as relaxed in PBE+D3", "program": "our DFT code", "run_in": "PBE+D3", "as_run": ["Our DFT code strained the relaxed crystal, in PBE+D3."], "in_general": "The cell is strained slightly along each independent direction, its atoms are relaxed, and the elastic constants are read from the stresses, in the ground state's own method and magnetic order. The moduli are Hill's means for a dense polycrystal at 0 K. They say how a perfect crystal gives at first, and nothing of when it yields or breaks. Our DFT code, VASP or ABINIT gives the forces and stresses, and our own scripts fit the constants to them. Outside our DFT code they also relax the atoms, and they correct VASP's stress for its cutoff."}, "notes": ["Our DFT code strained the relaxed crystal, in PBE+D3."], "structure": {"cell": {"a": 5.769, "b": 8.008, "c": 5.573}, "sites": [["Ca", "4c", 0.0517, 0.25, 0.4866], ["Zr", "4a", 0, 0, 0], ["O", "4c", 0.4579, 0.25, 0.6091], ["O", "8d", 0.1993, 0.5578, 0.6965]], "relaxed_in": "PBE+D3", "starting_structure": "a measured one from the Crystallography Open Database"}, "values": {"bulk_modulus_in_GPa": 156, "shear_modulus_in_GPa": 89, "Young's_modulus_in_GPa": 224}, "notes_on_the_results": {"notes": ["Elastic constants in GPa (atoms relaxed under strains of about 1%, x along a and y in the plane of a and b): C₁₁ = 297, C₁₂ = 87.1, C₁₃ = 114, C₂₂ = 280, C₂₃ = 86.5, C₃₃ = 256, C₄₄ = 80.7, C₅₅ = 93.2, C₆₆ = 91.4.", "A polycrystal, by Hill's mean: bulk modulus 156 GPa, shear modulus 89.1 GPa, Young's modulus 224 GPa, Poisson's ratio 0.26."]}, "run_times": {"this_calculation": ["Our DFT code, PBE+D3 relaxation in a fixed cell for the elastic constants, 6 runs (20 atoms, 72 k-points): from 10 s (5 steps) to 28 s (4 steps) on 16 vCPUs, summing to 1.8 min.", "Our DFT code, PBE+D3 relaxation in a fixed cell for the elastic constants (20 atoms, 72 k-points, 1 step): 8 s on 4 vCPUs (AMD EPYC).", "Together these used 30 vCPU-minutes."]}}